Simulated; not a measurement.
{"formula": "K3Mg2Cl6F", "space_group": "I4/mmm", "property": "spin–orbit splittings at the band edges", "method": {"name": "r²SCAN with spin–orbit coupling", "program": "dft", "known_error": "In our tests on 11 semiconductors with no atom heavier than tellurium, r²SCAN's split-off energies were typically 5% under the measured ones (in Carrier and Wei, arXiv:cond-mat/0403409), while its gaps are usually too narrow, and its spin splittings have had only one test against measurement (Sakano et al., arXiv:1205.3005)."}, "notes": ["The bands, and so the gap, were made self-consistent with spin–orbit coupling, with no atom moved.", "The crystal has an inversion, which with time reversal keeps every level twofold, so no band's spins are split.", "Coordinates of k are in the reciprocal axes of the conventional cell.", "The remaining notes are on the crystal's structure and ground state.", "The gap of a halide in r²SCAN+rVV10 is typically 25 to 35% too narrow, by our tests."], "structure": {"cell": {"a": 4.981, "c": 23.181}, "sites": [["K", "2a", 0, 0, 0], ["K", "4e", 0, 0, 0.1782], ["Mg", "4e", 0, 0, 0.417], ["Cl", "4e", 0, 0, 0.3095], ["Cl", "8g", 0, 0.5, 0.0845], ["F", "2b", 0, 0, 0.5]], "relaxed_in": "r²SCAN+rVV10", "starting_structure": "a calculated one, made by putting other elements into a structure from the Materials Project or the Crystallography Open Database and relaxing it with the learned potential PET-OMat"}, "values": {"r²SCAN_gap_without_the_coupling_eV": 5.93, "r²SCAN_gap_with_the_coupling_eV": 5.92, "valence_top_at": "near k = (0.39, 0.36, 1)", "conduction_bottom_at": "Γ", "valence_spin_splitting_meV": 0, "valence_spin_splitting_coefficient_α_eV_Å": 0, "conduction_spin_splitting_meV": 0, "conduction_spin_splitting_coefficient_α_eV_Å": 0}, "ground_state": {"method": "r²SCAN+rVV10", "program": "dft", "energy_above_hull_meV_per_atom": 28, "magnetic_order": "none"}, "notes_on_the_results": {"notes": ["Without the coupling, neither edge is a threefold level that lies clear of the other bands, so no split-off energy is given."]}, "run_times": {"this_property": ["r²SCAN single point, 2 runs (12 atoms): 9 s (49 k-points) and 12 s (128 k-points) on 4 vCPUs (Intel Xeon).", "r²SCAN single point with band energies, 2 runs (12 atoms, 49 k-points): 11 s (bands at 19 k-points) and 18 s (bands at 50 k-points) on 4 vCPUs (Intel Xeon).", "r²SCAN+SOC single point with band energies (12 atoms, 49 k-points, with a search for the band edges over many further k-points): 12 s on 16 vCPUs (Intel Xeon).", "Together these used 6.5 vCPU-minutes."]}}